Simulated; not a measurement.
{"formula": "PrBi", "space_group": "P4/mmm", "property": "relaxed structure and formation energy", "method": {"name": "r²SCAN+rVV10", "program": "our DFT code"}, "notes": ["A learned potential took the relaxation's first steps, and DFT finished it. No distortion of lower symmetry was looked for, except any that an order of spins or orbitals brings, so the crystal may be unstable against one.", "The values with spin–orbit coupling rest on a further run, with no atom moved. All the others leave it out. In our tests on four compounds of Pb, formation energies lay 0.12 eV per atom below measured enthalpies on average without the coupling, and 0.03 below with it. The coupling's change in the states at the Fermi level is from a coarse mesh of k-points, which in our tests left it up to 0.06 per eV per atom off.", "The hull is built from a list of measured and predicted phases of these elements, in the same method. Most of those were relaxed by a learned potential and then loosely by DFT, which in a few left the potential's cell as it was.", "The states at the Fermi level are averaged over about 0.1 eV.", "The formation energy is relative to double hcp Pr and rhombohedral Bi.", "The relaxed crystal is itself among the listed phases, one from the Materials Project.", "Pr is calculated as trivalent, with its 4f electrons held in the core, so their moment and levels are left out. Its PAW file is pslibrary's, regenerated with an added f projector that was set by agreement with VASP.", "Holding 4f in the core leaves false steps in formation energy from one lanthanide to the next. The energy above the hull mostly cancels these steps. A frozen 4f shell overstates the lanthanides' contraction.", "Its values with spin–orbit coupling are our DFT code's without it, plus the changes that VASP finds in r²SCAN, since our DFT code can't add it with our PAW files that hold 4f electrons in the core."], "caution": "Some of these results are doubtful; see the notes after them.", "structure": {"cell": {"a": 4.23, "c": 3.459}, "sites": [["Pr", "1a", 0, 0, 0], ["Bi", "1d", 0.5, 0.5, 0.5]], "relaxed_in": "r²SCAN+rVV10", "before_relaxation": {"source": "a calculated one from the Open Quantum Materials Database", "space_group": "P4/mmm", "cell": {"a": 4.246, "c": 3.488}, "sites": [["Pr", "1a", 0, 0, 0], ["Bi", "1d", 0.5, 0.5, 0.5]]}}, "values": {"formation_energy_eV_per_atom": -0.962, "energy_above_hull_meV_per_atom": 258, "band_gap_eV": 0.0, "states_at_fermi_level_per_eV_per_atom": 0.28, "unenhanced_sommerfeld_coefficient_mJ_per_K2_per_mol_of_atoms": 0.66, "density_g_per_cm3": 9.39, "volume_Å3_per_atom": 30.94, "magnetic_order_without_4f_moments": "none", "formation_energy_with_spin_orbit_eV_per_atom": -0.936, "band_gap_with_spin_orbit_eV": 0.0, "states_at_fermi_level_with_spin_orbit_per_eV_per_atom": 0.3, "dimensions_of_bonding": 3, "is_polar": false, "nearest_neighbours_Å": {"Pr–Bi": 3.45}, "neighbours": {"Pr": "8 Bi at 3.45 Å and 2 Pr at 3.46 Å", "Bi": "8 Pr at 3.45 Å and 2 Bi at 3.46 Å"}, "lowest_mixture_of_other_formulas": [{"formula": "Pr4Bi3", "space_group": "I-43d", "share_of_atoms": 0.7, "formation_energy_eV_per_atom": -1.057, "structure_is_from": "the Materials Project"}, {"formula": "PrBi2", "space_group": "Cmce", "share_of_atoms": 0.3, "formation_energy_eV_per_atom": -0.803, "structure_is_by_analogy": true}], "energy_above_that_mixture_meV_per_atom": 19}, "measured": ["Measured on PrBi (NaCl type, Fm-3m): formation enthalpy -47.8 kcal/mol."], "notes_on_the_results": {"notes": ["In a separate calculation of its elastic constants at 0 K, a strain lowered the structure's energy, so it came out mechanically unstable. These values are for it undistorted.", "The crystal lies 258 meV per atom above another structure of this formula, a measured one (COD 9008699) in space group Fm-3m. That structure has a formation energy of −1.219 eV per atom and 34.7 Å³ per atom, and is listed with 2 atoms in its primitive cell. On its own mesh of k-points, that structure's gap is zero in r²SCAN+rVV10.", "No lower state came from starting with parallel or opposed spins.", "Its electrons could fill whole bands, but these overlap the next by at least 0.92 eV."], "on_the_method": {"known_error": "On compounds with a large volume per atom in our tests, it missed measured formation enthalpies by 0.06 eV per atom and volumes by 1.7% on average. Its competing phases and elements may have used any of our builds. Put on one zero, their energies agreed within 0.13 meV per atom in nine of ten, but about one magnetic run in fifty ended in another state."}}, "run_times": {"relaxation_and_ground_state": ["The learned potential PET-OMat, first guess at the structure, which DFT may not use (2 atoms): 10 s on 4 vCPUs (AMD EPYC).", "Our DFT code, r²SCAN+rVV10 single point, 9 runs: from 7 s (2 atoms, 144 k-points, spin-polarised) to 11 s (4 atoms, 432 k-points, spin-polarised, light settings) on 4 vCPUs, summing to 72 s.", "Our DFT code, r²SCAN+rVV10 relaxation (2 atoms, 1,400 k-points, 5 steps): 12 s on 4 vCPUs (AMD EPYC).", "Our DFT code, r²SCAN+rVV10 relaxation (2 atoms, 3,380 k-points, 5 steps): 10 s on 16 vCPUs (AMD EPYC).", "Our DFT code, r²SCAN+rVV10 single point with band energies (2 atoms, 686 k-points, bands at 312 k-points): 8 s on 4 vCPUs (AMD EPYC)."]}}